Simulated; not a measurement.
{"formula": "Cr3NiB6", "space_group": "Amm2", "property": "altermagnetism and spin splitting", "method": {"name": "r²SCAN", "program": "dft", "known_error": "Its classing of a given order agreed with a second analysis for all 137 antiferromagnets in our tests, so it is as sure as the calculated order and structure."}, "notes": ["The remaining notes are on the crystal's structure and ground state.", "r²SCAN puts the magnetic metals Cr, Fe and Co too low in energy beside many of their compounds, so one that has been made can seem unstable, most of all where that element is among its competing phases.", "r²SCAN can give a metal moments that are too large, or that the real one lacks, and can choose the wrong order."], "caution": "The crystal's structure or ground state is in some doubt; see the notes after the results.", "values": {"is_altermagnet": false, "largest_spin_moment_within_a_sphere_μB": 1.9}, "structure": {"cell": {"a": 2.933, "b": 3.071, "c": 17.646}, "sites": [["Cr", "2a", 0, 0, 0], ["Cr", "2a", 0, 0, 0.2768], ["Cr", "2b", 0.5, 0, 0.132], ["Ni", "2b", 0.5, 0, 0.4072], ["B", "2a", 0, 0, 0.5832], ["B", "2a", 0, 0, 0.68], ["B", "2a", 0, 0, 0.8795], ["B", "2b", 0.5, 0, 0.5292], ["B", "2b", 0.5, 0, 0.7292], ["B", "2b", 0.5, 0, 0.8262]], "relaxed_in": "r²SCAN", "starting_structure": "a calculated one from the Materials Project"}, "ground_state": {"method": "r²SCAN", "program": "dft", "energy_above_hull_meV_per_atom": 22, "magnetic_order": "antiferromagnetic", "kind_of_order_is_decided_in_this_method": false}, "notes_on_the_results": {"notes": ["In the calculated order, spins are opposed in half of the Cr1–Cr3 pairs at 2.75 Å and in all of the Cr1–Cr1 pairs at 2.93 Å. An element's sites are numbered as they come in the structure. The real crystal's pattern can be another.", "It isn't an altermagnet, since a translation takes one spin's atoms to the other's, which makes the two spins' bands the same at every k-point. None of the orders that were searched is one.", "The remaining notes are on the crystal's structure and ground state.", "The magnetic order is undecided, since the lowest states are too close to rank with confidence.", "In its magnetic order, a distortion shifts atoms by up to 0.01 Å, which is averaged out in the structure that is given."]}}